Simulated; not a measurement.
{"material": "amorphous Ti₅₄Nb₄₀Hf₆ oxide", "family": "amorphous high-κ oxides", "design": {"base": "Ti", "second": "Nb", "second_percent": 40, "third": "Hf", "third_percent": 6, "fourth": null, "fourth_percent": 0, "nitrogen": 0}, "nominal_atomic_percent": {"Hf": 1.88, "Nb": 12.5, "O": 68.75, "Ti": 16.88}, "method": "One cell of this glass, which learned potentials quenched from the melt and DFT then relaxed. One cell's values scatter about the glass's. Springs kept the hot anions from pairing. So fast a quench leaves more disorder than a real glass has, and the composition may really crystallise or unmix. VASP then calculated the cells in r²SCAN+rVV10 at one k-point, without spin. A learned potential proposes how the ions follow a strain or a field, and directions in which it slides are pinned. That can leave one cell's modulus a fifth too high. The moduli are Voigt's averages, an upper bound. Neighbours are counted within 1.32 times the cation's usual distance to its three nearest anions, and their means are over the cations. The mean bond length averages each kind of bond's median. The formation energy is from the elements' crystals and molecules, with no correction. The electrons' responses are plain r²SCAN's. The spectrum is of independent electrons on a finer mesh, with the empty bands raised by HSE06's shift. Tauc's line is fitted where α is 30,000 to 200,000 per cm, and no gap is given where it ends well below the cells' lowest transitions. The index is at 633 nm, from ε∞ in a finite field, with that spectrum's dispersion.", "check_against_measurements": {"summary": "Against measurements on dense films and bulk glasses of oxides and oxynitrides, this method's mean error, and its root-mean-square error in a change, were: density 1% low and 5% (45 cases); Young's modulus 18% low and 21% (29 cases); index 1% high and 3% (34 cases); dielectric constant κ 3% low and 37% (76 cases); Tauc gap 13% low and 23% (31 cases, and 1 with no value). Over amorphous materials of all sorts, they were 1% high and 2% for 50 bond lengths, and 1% high and 13% for 53 coordination numbers. No formation energy or thermal conductivity was compared.", "properties": {"density": {"bar": "met", "least_change_taken_as_resolved": "12%"}, "Young's modulus": {"bar": "missed, with an error in a change of 21% (23% among films), against a bar of 11% and 64% for predicting no change", "least_change_taken_as_resolved": "26%"}, "refractive index": {"bar": "missed, with an error in a change of 4.1% among films, against a bar of 3.5% and 19% for predicting no change", "least_change_taken_as_resolved": "7%"}, "dielectric constant κ": {"bar": "missed, with an error in a change of 37% (45% among films), against a bar of 15% and 90% for predicting no change", "least_change_taken_as_resolved": "57%"}, "Tauc gap": {"bar": "missed, with an error in a change of 23%, against a bar of 9% and 39% for predicting no change", "least_change_taken_as_resolved": "26%"}, "mean bond length": {"bar": "missed, with an error in a change of 2.7% among films, against a bar of 2% and 22% for predicting no change", "least_change_taken_as_resolved": "4%"}, "mean coordination number": {"bar": "missed, with an error in a change of 13% (15% among films), against a bar of 10% and 69% for predicting no change", "least_change_taken_as_resolved": "17%"}}}, "atoms_in_the_cell": {"Hf": 1, "Nb": 14, "O": 71, "Ti": 17}, "density_g_per_cm3": 4.49, "youngs_modulus_gpa": 98.822, "mean_coordination": 5.594, "mean_bond_length_angstrom": 1.939, "formation_energy_ev_per_atom": -3.083, "static_dielectric_constant": 27.915, "refractive_index": 2.339, "tauc_gap_ev": 3.901, "bulk_modulus_gpa": 89.325, "shear_modulus_gpa": 37.557, "electronic_dielectric_constant": 5.156, "hse06_gap_between_levels_at_gamma_ev": 4.094, "failures": [], "structure_from_the_learned_potential": {"cubic_cell_side_angstrom": 10.856, "positions_angstrom": {"Hf": [[1.667, 1.473, 0.243]], "Nb": [[5.28, 6.6, 4.833], [0.044, 2.65, 3.48], [4.979, 9.362, 7.401], [2.714, 7.703, 3.106], [3.751, 3.789, 10.12], [8.003, 9.404, 4.429], [5.053, 9.878, 2.958], [3.837, 9.121, 10.833], [10.078, 0.717, 6.498], [8.62, 4.155, 7.586], [5.709, 1.848, 8.172], [0.221, 4.029, 9.535], [9.134, 0.234, 1.259], [2.757, 1.738, 6.736]], "O": [[5.358, 7.841, 6.356], [9.336, 9.752, 2.579], [10.226, 6.012, 2.462], [9.427, 3.834, 3.803], [3.649, 1.821, 8.44], [1.156, 0.541, 7.02], [3.89, 3.082, 3.711], [5.228, 3.678, 9.11], [0.32, 8.444, 0.912], [9.483, 1.628, 2.7], [1.127, 2.349, 9.351], [4.761, 2.176, 6.288], [0.806, 8.482, 6.387], [7.09, 6.47, 4.751], [2.383, 4.786, 9.225], [3.179, 10.261, 3.098], [4.705, 6.299, 8.773], [2.703, 10.558, 0.205], [0.258, 1.82, 5.009], [10.607, 4.835, 7.826], [1.337, 3.637, 0.584], [9.077, 3.711, 1.184], [8.623, 7.498, 1.173], [3.191, 8.256, 7.693], [9.114, 7.675, 4.035], [4.963, 1.026, 2.696], [9.589, 8.329, 9.458], [4.964, 4.925, 5.622], [7.142, 5.531, 0.112], [10.618, 5.517, 0.017], [2.757, 7.74, 10.212], [9.402, 7.19, 7.086], [1.499, 1.64, 2.344], [2.23, 5.984, 6.819], [2.167, 3.41, 6.259], [5.877, 7.694, 0.041], [1.227, 4.209, 3.337], [9.485, 2.296, 7.03], [2.784, 1.11, 4.943], [1.153, 9.679, 9.023], [7.587, 5.434, 8.435], [7.487, 1.324, 1.531], [10.653, 0.674, 0.334], [7.723, 5.188, 2.624], [4.336, 5.016, 0.508], [4.774, 9.544, 9.266], [3.982, 8.337, 1.735], [7.117, 2.849, 7.541], [6.77, 8.677, 2.708], [5.505, 10.227, 1.006], [8.594, 4.854, 5.891], [9.119, 10.843, 4.991], [6.149, 3.3, 1.572], [4.336, 8.316, 4.143], [6.859, 2.963, 4.111], [6.043, 1.337, 9.987], [6.284, 10.326, 4.385], [9.38, 3.421, 9.441], [6.08, 0.084, 7.455], [7.776, 8.893, 6.108], [5.219, 5.982, 2.955], [3.727, 2.204, 0.406], [0.934, 6.96, 8.696], [8.094, 10.031, 0.141], [9.342, 10.333, 7.657], [3.537, 10.451, 6.798], [0.232, 5.74, 5.262], [6.925, 8.121, 8.523], [1.007, 8.266, 3.424], [2.979, 6.261, 4.348], [2.186, 6.357, 1.8]], "Ti": [[5.23, 3.258, 4.857], [7.964, 3.04, 2.61], [6.375, 6.557, 9.366], [7.171, 8.601, 0.921], [8.862, 5.466, 0.951], [10.222, 7.987, 2.379], [3.15, 1.346, 3.256], [8.772, 5.751, 4.211], [5.704, 1.441, 0.924], [1.897, 5.056, 5.285], [5.893, 5.118, 1.531], [1.854, 9.536, 7.364], [0.445, 8.277, 9.938], [2.883, 6.59, 8.538], [0.936, 5.129, 1.659], [0.258, 6.742, 6.898], [8.608, 8.592, 7.91]]}}, "structure_relaxed_by_dft": {"cubic_cell_side_angstrom": 10.824, "positions_angstrom": {"Hf": [[1.661, 1.449, 0.249]], "Nb": [[5.254, 6.559, 4.84], [0.036, 2.636, 3.443], [5.017, 9.322, 7.406], [2.702, 7.794, 3.134], [3.755, 3.754, 10.037], [7.976, 9.364, 4.42], [5.055, 9.836, 2.968], [3.843, 9.07, 10.813], [10.058, 0.716, 6.477], [8.643, 4.156, 7.559], [5.72, 1.857, 8.116], [0.251, 4.041, 9.52], [9.094, 0.225, 1.228], [2.745, 1.734, 6.751]], "O": [[5.328, 7.767, 6.362], [9.294, 9.718, 2.553], [10.193, 5.999, 2.467], [9.396, 3.826, 3.758], [3.654, 1.875, 8.447], [1.154, 0.546, 7.002], [3.847, 3.059, 3.697], [5.257, 3.703, 9.047], [0.308, 8.438, 0.91], [9.454, 1.603, 2.67], [1.167, 2.36, 9.32], [4.764, 2.135, 6.274], [0.82, 8.481, 6.341], [7.064, 6.437, 4.716], [2.357, 4.783, 9.203], [3.134, 10.144, 3.117], [4.659, 6.263, 8.762], [2.71, 10.51, 0.25], [0.255, 1.816, 4.978], [10.592, 4.828, 7.786], [1.3, 3.619, 0.602], [9.038, 3.681, 1.162], [8.589, 7.453, 1.16], [3.203, 8.238, 7.666], [9.076, 7.663, 4.027], [4.917, 0.997, 2.703], [9.565, 8.306, 9.439], [4.905, 4.876, 5.619], [7.117, 5.489, 0.079], [10.596, 5.527, 0.024], [2.725, 7.72, 10.187], [9.37, 7.193, 7.075], [1.496, 1.612, 2.339], [2.217, 5.971, 6.8], [2.17, 3.4, 6.226], [5.844, 7.652, 0.045], [1.236, 4.208, 3.33], [9.499, 2.306, 7.019], [2.784, 1.077, 4.957], [1.168, 9.697, 9.009], [7.575, 5.438, 8.376], [7.438, 1.29, 1.541], [10.616, 0.66, 0.301], [7.687, 5.17, 2.583], [4.311, 4.97, 0.486], [4.77, 9.534, 9.254], [4.001, 8.282, 1.747], [7.133, 2.843, 7.502], [6.74, 8.641, 2.709], [5.485, 10.195, 1.007], [8.594, 4.839, 5.851], [9.11, 10.788, 4.976], [6.125, 3.274, 1.54], [4.357, 8.303, 4.164], [6.84, 2.946, 4.092], [6.031, 1.334, 9.945], [6.263, 10.32, 4.382], [9.361, 3.444, 9.42], [6.11, 0.071, 7.443], [7.722, 8.882, 6.107], [5.185, 5.926, 2.962], [3.716, 2.187, 0.384], [0.91, 6.949, 8.668], [8.046, 9.996, 0.108], [9.312, 10.313, 7.646], [3.555, 10.452, 6.836], [0.236, 5.744, 5.227], [6.87, 8.097, 8.501], [0.958, 8.306, 3.461], [2.96, 6.309, 4.347], [2.158, 6.411, 1.838]], "Ti": [[5.206, 3.229, 4.837], [7.915, 3.008, 2.57], [6.342, 6.502, 9.321], [7.158, 8.555, 0.91], [8.827, 5.448, 0.92], [10.223, 7.982, 2.41], [3.128, 1.314, 3.272], [8.743, 5.713, 4.176], [5.666, 1.409, 0.896], [1.901, 5.051, 5.239], [5.86, 5.1, 1.524], [1.874, 9.516, 7.345], [0.459, 8.288, 9.91], [2.844, 6.573, 8.505], [0.95, 5.15, 1.679], [0.257, 6.749, 6.852], [8.566, 8.583, 7.909]]}}, "run_times": ["melt and quench on the learned potential PET-MAD-S 1.6, 6 runs (96 to 103 atoms): 3,403 to 3,960 s each on 4 vCPUs (Intel Xeon).", "r²SCAN+rVV10 relaxation in VASP, 6 runs (96 to 103 atoms): 485 to 1,442 s each on 16 vCPUs (AMD EPYC).", "r²SCAN response to a field in VASP, 4 runs (96 to 103 atoms): 1,261 to 1,873 s each on 16 vCPUs (AMD EPYC, Intel Xeon).", "r²SCAN+rVV10 force constants in VASP, 4 runs (96 to 103 atoms): 577 to 1,948 s each on 16 vCPUs (AMD EPYC, Intel Xeon).", "r²SCAN+rVV10 elastic constants in VASP, with no result, 2 runs: 1,103 to 1,475 s each on 16 vCPUs (AMD EPYC).", "HSE06 levels in VASP, 4 runs (96 to 103 atoms): 173 to 330 s each on 16 vCPUs (AMD EPYC, Intel Xeon).", "r²SCAN optical spectrum in VASP, 4 runs (96 to 103 atoms): 682 to 1,470 s each on 16 vCPUs (AMD EPYC, Intel Xeon).", "r²SCAN+rVV10 elastic constants in VASP, 4 runs (96 to 103 atoms): 1,198 to 2,213 s each on 16 vCPUs (AMD EPYC, Intel Xeon)."]}